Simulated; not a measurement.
{"formula": "Cs3Y2PuSe6", "space_group": "C2/m", "property": "magnetic ground state among collinear orders", "method": {"name": "r²SCAN+rVV10", "program": "dft", "known_error": "On compounds of Ce, Yb and the actinides in our tests, it told rightly whether a magnet has a net moment or is an antiferromagnet in 29 of 41, and gave moments to 30 of 43 that have no magnetic order."}, "notes": ["The moments are spins alone, and a site's is that within a sphere whose radius is about 0.4 of its atom's shortest bond.", "The values with spin–orbit coupling rest on a further run, with no atom moved and the spins started along c. All the others leave it out. A small change in an actinide's spin doesn't show that the coupling matters little.", "A partly filled 5f shell has several states in r²SCAN, and a calculation can end in one that is up to 0.1 eV per atom above the lowest, with another gap and another ranking of the magnetic orders.", "The moments on plutonium are the spins alone, without the orbital moment, which opposes the spin and is usually as large or larger. The real moments on plutonium, and their order, may be quite different, or they may vanish. With five 5f electrons plutonium's real moment is about 1 μB at most, and with six it is zero, so a larger spin here doesn't mean a larger real moment.", "r²SCAN puts the filled 5f levels of plutonium too high and the empty ones too low, so the real gap may be much wider than r²SCAN's.", "With spin–orbit coupling a gap in r²SCAN+rVV10 is usually too narrow, so it needn't be nearer the real one than the gap without."], "caution": "Some of these results are doubtful; see the notes after them.", "structure": {"cell": {"a": 7.355, "b": 12.8, "c": 8.66, "beta": 106.53}, "sites": [["Cs", "2a", 0, 0, 0], ["Cs", "4g", 0, 0.3341, 0], ["Y", "4h", 0, 0.1667, 0.5], ["Pu", "2d", 0, 0.5, 0.5], ["Se", "4i", 0.2239, 0, 0.6872], ["Se", "8j", 0.2313, 0.3304, 0.6874]], "relaxed_in": "r²SCAN+rVV10", "starting_structure": "a calculated one from the Alexandria database"}, "values": {"magnetic_order": "ferromagnetic", "kind_of_order_is_decided_in_this_method": false, "net_moment_μB_per_formula_unit": 5.0, "magnetisation_T": 0.15, "site_moments_μB": {"Pu": 4.83}, "with_spin_orbit": {"sizes_of_spin_moments_μB": {"Pu": 4.65}, "net_spin_moment_μB_per_formula_unit": 4.86}, "without_it_on_the_same_k_points": {"sizes_of_spin_moments_μB": {"Pu": 4.83}, "net_spin_moment_μB_per_formula_unit": 5.0}, "list_of_orders": [{"order": "spins opposed in all of the Pu–Pu pairs at 7.35 Å, half at 7.38 Å and none at 8.66 Å", "energy_meV_per_magnetic_atom": -0.5}, {"order": "spins opposed in all of the Pu–Pu pairs at 7.35 Å, half at 7.38 Å and all at 8.66 Å", "energy_meV_per_magnetic_atom": -0.3}, {"order": "spins opposed in none of the Pu–Pu pairs at 7.35 Å, none at 7.38 Å and all at 8.66 Å", "energy_meV_per_magnetic_atom": 0.0}, {"order": "parallel spins", "energy_meV_per_magnetic_atom": 0}]}, "ground_state": {"method": "r²SCAN+rVV10", "program": "dft", "energy_above_hull_meV_per_atom": 2}, "notes_on_the_results": {"notes": ["By their coarse meshes of k-points, the list's energies can be several meV off.", "The lowest orders that were compared lie within 1 meV per magnetic atom of each other, so in this method the crystal would order only below about 10 K, if at all, unless other pairs of spins couple more strongly.", "The magnetic order is undecided, since the lowest states are too close to rank with confidence. One of them has opposed spins and no net moment, and the values are for another.", "No state is clearly lower than this one, of those found from six collinear starts. The list's distances and energies, per Pu, are from rougher runs with fewer k-points, on the structure relaxed from parallel spins. With the full k-points, and relaxed only where that promised a gain, the best other state lies 0.1 meV per Pu lower. That is so slight that parallel spins are shown by convention. In the rougher runs, an opposed order at +0.2 meV per Pu has a gap in r²SCAN+rVV10 that is 0.06 eV wider than parallel spins'. The list leaves out further states, from +0.2 up."]}}